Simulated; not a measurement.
{"formula": "Na2IrO3", "space_group": "C2/m", "property": "the electronic and static permittivities, Born charges and optical vibrations at Γ", "method": {"name": "the dielectric response, starting from the crystal as relaxed in r²SCANh", "program": "our DFT code", "as_run": ["A magnet's response isn't set up here in r²SCANh, and r²SCAN gave no gap of 0.3 eV or more, so the crystal was relaxed again in PBEsol+U, with a U of 2.5 eV on Ir. Its cell is then 1.4% larger, and its gap on the k-mesh is 0.06 eV."], "in_general": "Perturbation theory gives the electronic permittivity and, except in most magnets, the Born charges. Where it can't take the ground state's functional, another stands in. Harmonic vibrations give the ions' part. Against measurements, r²SCAN's electronic permittivity was typically 5% off (HSE06's 2%), at worst 31% high or 66% low, and the top frequency 3%. Across 120 crystals, r²SCAN's static permittivity was typically 4% off below 20, and 21% above. Our DFT code gives the electrons' response and force constants. A repeat uses VASP. Our own scripts take slopes where runs give only forces or Berry phases, impose symmetry and sum rules, find the modes, and apply Gonze and Lee's formulas."}, "structure": {"cell": {"a": 5.448, "b": 9.386, "c": 5.54, "beta": 109.42}, "sites": [["Na", "2a", 0, 0, 0], ["Na", "2d", 0, 0.5, 0.5], ["Na", "4g", 0, 0.341, 0], ["Ir", "4h", 0, 0.1677, 0.5], ["O", "4i", 0.205, 0, 0.7069], ["O", "8j", 0.2481, 0.1842, 0.2943]], "relaxed_in": "r²SCANh", "starting_structure": "a calculated one from the Materials Project"}, "values": {"electronic_permittivity": null, "static_permittivity": null, "refractive_index": null, "birefringence": null, "lowest_optical_vibration_at_Γ_in_cm⁻¹": null, "highest_vibration_at_Γ_without_the_longitudinal_shift_in_cm⁻¹": null, "highest_vibration_at_Γ_with_the_longitudinal_shift_in_cm⁻¹": null}, "notes_on_the_results": {"notes": ["Permittivity: no result. A magnet's response isn't set up here in r²SCANh, and r²SCAN gave no gap of 0.3 eV or more, so the crystal was relaxed again in PBEsol+U, with a U of 2.5 eV on Ir. Its cell is then 1.4% larger, and its gap on the k-mesh is 0.06 eV. In PBEsol+U the crystal has no gap, so it screens a steady field completely."]}, "run_times": {"this_calculation": ["Our DFT code, r²SCAN single point, 2 runs (24 atoms, spin-polarised): 8 s (48 k-points) and 35 s (360 k-points) on 16 vCPUs (AMD EPYC).", "Our DFT code, r²SCAN relaxation (24 atoms, 144 k-points, spin-polarised, 9 steps): 52 s on 16 vCPUs (AMD EPYC).", "Our DFT code, PBEsol+U single point, 6 runs (spin-polarised): from 6 s to 16 s (both of those: 24 atoms, 48 k-points) on 16 vCPUs (AMD EPYC), summing to 57 s.", "Our DFT code, PBEsol+U single point, 6 runs (24 atoms, 18 k-points, spin-polarised, light settings): 8 to 15 s each on 4 vCPUs (AMD EPYC), summing to 78 s.", "Our DFT code, PBEsol+U search for the lowest filling of the orbitals, 2 runs (24 atoms, 12 k-points, spin-polarised, light settings): 9 to 97 s each on 4 vCPUs (AMD EPYC).", "Our DFT code, PBEsol+U relaxation, 2 runs (24 atoms, spin-polarised): 43 s (360 k-points, 2 steps) and 53 s (144 k-points, 10 steps) on 16 vCPUs (AMD EPYC).", "Our DFT code, PBEsol+U single point with band energies, 5 runs (12 atoms, 9×9×9 k-mesh, spin-polarised): from 12 s (bands at 34 k-points) to 21 s (bands at 868 k-points) on 16 vCPUs (AMD EPYC), summing to 71 s.", "Together these used 97 vCPU-minutes."]}}